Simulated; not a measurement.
{"formula": "ScRhIr2B", "space_group": "P4/mmm", "property": "electric field gradients and quadrupole couplings", "method": {"name": "r²SCAN", "program": "dft", "known_error": "These runs use's own PAW data, which differ from the ground state's."}, "notes": ["The gradients are for atoms at rest. Vzz is the tensor's principal value of largest size. A coupling is the size of eQVzz/h, for the isotope's tabulated quadrupole moment Q (Stone, IAEA, INDC(NDS)-0833, 2021).", "Spin–orbit coupling is left out, which can move the gradients at and beside Ir. In our tests it moved some heavy elements' by next to nothing, and Bi's in Bi₂Se₃ by over half."], "caution": "Some of these results are doubtful; see the notes after them.", "structure": {"cell": {"a": 4.107, "c": 4.112}, "sites": [["Sc", "1a", 0, 0, 0], ["Rh", "1c", 0.5, 0.5, 0], ["Ir", "2e", 0, 0.5, 0.5], ["B", "1d", 0.5, 0.5, 0.5]], "relaxed_in": "r²SCAN", "starting_structure": "a calculated one from the Alexandria database"}, "values": {"sites": {"Sc": {"Vzz_1e21_V_per_m2": -0.8, "asymmetry": 0.0, "isotope": "45Sc", "quadrupole_coupling_size_MHz": 4.28, "highest_NQR_line_MHz": 0.917}, "Rh": {"Vzz_1e21_V_per_m2": -0.73, "asymmetry": 0.0}, "Ir": {"Vzz_1e21_V_per_m2": -15.4, "asymmetry": 0.3, "Vzz_axis": "at right angles to c (towards a neighbouring B)", "isotope": "191Ir", "quadrupole_coupling_size_MHz": 305, "highest_NQR_line_MHz": 155}, "B": {"Vzz_1e21_V_per_m2": 0.3, "asymmetry": 0.0, "isotope": "11B", "quadrupole_coupling_size_MHz": 0.294, "highest_NQR_line_MHz": 0.147}}}, "ground_state": {"method": "r²SCAN", "program": "dft", "energy_above_hull_meV_per_atom": 51, "magnetic_order": "none"}, "notes_on_the_results": {"notes": ["By Löwdin's projections in the DFT code, Ir's d orbitals hold 7.98 electrons, and dxy + dx²−y² − (dxz + dyz)/2 − dz² is +0.39, with z along the axis of Vzz. These counts move charge from anions to cations, so they compare only between sites with like neighbours, and to about 0.03 electron. A positive imbalance makes Vzz more positive, but uneven p orbitals, which aren't counted, often outweigh it.", "The gradient at Ir is less sure than the known error says.", "At Sc, Rh and B, a coarser mesh of k-points may change the gradient by up to a quarter, or by 0.04 × 10²¹ V/m² where it is small."]}, "run_times": {"this_property": ["r²SCAN single point with electric field gradients (5 atoms, 5,488 k-points): 64 s on 4 vCPUs (Intel Xeon).", "r²SCAN single point with electric field gradients on a coarser k-mesh as a check (5 atoms, 2,560 k-points): 35 s on 4 vCPUs (Intel Xeon).", "r²SCAN single point (5 atoms, 1,296 k-points): 10 s on 4 vCPUs (AMD EPYC).", "Together these used 7.3 vCPU-minutes."]}}